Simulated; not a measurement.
{"molecule": "NH2F", "what": "The cross section and rate for the ionisation of fluoroamine by electrons, with its polarisability, in the gas", "formula": "H2FN", "about": "Each species is calculated as one molecule in vacuum, in its lowest form found. Molecules are chosen to fill series, and some have never been made.", "series": ["The ions of MH2F, in the gas", "The ions of NFX2, in the gas", "The ions of NH2X, in the gas", "The ions of NHₙF, in the gas", "The ions of NH₃₋ₙFₙ, in the gas"], "method": {"structure": "The lowest form found of the neutral, a singlet, from starts that the learned potential OrbMol-v2 proposed. It was relaxed in ωB97X-D3(BJ), in PySCF.", "cross_section": "The binary-encounter-Bethe (BEB) model of Kim and Rudd (Phys. Rev. A 50, 3954), a formula with no fitted constant, on the binding and kinetic energies of Hartree–Fock orbitals from PySCF 2.15.1. Those are in def2-TZVP. The level with the largest share (99%) of the orbital that ωB97X-D3(BJ)'s ion lacks is moved to ωB97M-V's vertical ionisation energy, as is any that lies above that, and the others keep Hartree–Fock's energies, which are often too deep. The rates depend strongly on those levels, so they're rougher than the peak. It's the total over all the ions that a collision gives, but leaves out excitation followed by autoionisation. Orbitals of like energies are listed together.", "on_G₀W₀'s_levels": "The same sum, on ωB97X-D3(BJ)'s orbitals in that basis, with their binding energies from PySCF's G₀W₀ (density-fitted, by analytic continuation), and with no level moved. Each estimates a band of the photoelectron spectrum, without spin–orbit coupling, though beyond about 20 eV a real band often breaks up into satellites. Levels that DFT puts deeper than 40 eV only keep DFT's energies, and are marked so. A level's make-up is Löwdin's, in the free atoms' orbitals.", "dipole_and_polarisability": "ωB97M-V without its VV10 term, in PySCF, with all electrons in x2c-TZVPPall and diffuse functions. The polarisability is the electronic part alone, from the dipole in small static fields."}, "checks_against_measurements": ["On 13 measured peak cross sections of main-group molecules (etchants, CO2 and halides of Si, Ga, Ge and Sn), BEB on Hartree–Fock's levels is off by a mean of 1.54 Å² (20.6%), and it misses the limits that were set beforehand (20% in values, 50% in their differences, and 85% of those with the right sign). Its mean signed error is -9.8%, and its largest is 3.71 Å². Its differences between related molecules are 38% off, and 10 of the 11 that are clearly not zero have the right sign. On those 13, BEB on G₀W₀'s levels is off by 22.7%, and misses the limits too. On 7 more (alcohols, oxides of nitrogen and C2H2), which are too few to judge, the two are off by 12.5% and 20.6%, or 16.1% and 19.5% with a rough value for SiMe4.", "The rates, and the cross sections away from the peak, aren't checked.", "On 240 measured photoelectron bands up to 20 eV, of 50 small closed-shell molecules with no metal (matched in order), G₀W₀ is off by a mean of 0.24 eV (1.6%) and at most 1.0 eV, which passes the limit of 3% that was set beforehand. On 58 measured first bands of closed shells, many with heavy atoms, G₀W₀ is off by a mean of 0.15 eV (1.3%) and at most 0.5 eV, which passes the limit of 3% that was set beforehand. Radicals' aren't checked.", "On 16 measured polarisabilities (of hydrides, halides, three metallocenes and OsO4), ωB97M-V is off by a mean of 0.31 Å³ (3.6%), which passes the limit of 6% that was set beforehand, as do its trends. Its mean signed error is -2.2%, and its largest is 0.93 Å³. Its differences between related molecules are 11% off, and 23 of the 23 that are clearly not zero have the right sign."], "vertical_ionisation_energy_eV": {"ωB97M-V": 11.48, "PBE0-D3(BJ)": 11.37, "r²SCAN-D4": 11.23, "B2GP-PLYP-D3(BJ)": 11.49, "CCSD(T)": 11.51}, "Hartree–Fock_orbitals_[binding_eV,kinetic_eV,electrons]": [[12.7, 60.5, 2, "moved to the ionisation energy"], [16.0, 73.6, 2], [18.0, 75.8, 2], [19.1, 69.4, 2], [20.3, 52.1, 2], [30.9, 62.4, 2], [43.5, 97.9, 2], [426.0, 602.2, 2], [715.6, 1013.5, 2]], "BEB_cross_section_Å²": {"12 eV": 0.0315, "15 eV": 0.227, "20 eV": 0.663, "30 eV": 1.74, "50 eV": 2.92, "70 eV": 3.38, "100 eV": 3.55, "200 eV": 3.15, "500 eV": 2.02, "1000 eV": 1.27}, "its_peak": {"eV": 102, "Å²": 3.55}, "BEB_rate_coefficient_for_Maxwellian_electrons_m³_per_s": {"kT = 2 eV": {"value": 3.2e-17, "with_the_methods'_highest_and_lowest_ionisation_energies": [3.1e-17, 3.7e-17]}, "kT = 3 eV": {"value": 3.2e-16, "with_the_methods'_highest_and_lowest_ionisation_energies": [3.2e-16, 3.6e-16]}, "kT = 5 eV": {"value": 2.6e-15, "with_the_methods'_highest_and_lowest_ionisation_energies": [2.6e-15, 2.8e-15]}, "kT = 10 eV": {"value": 1.7e-14, "with_the_methods'_highest_and_lowest_ionisation_energies": [1.7e-14, 1.8e-14]}}, "on_G₀W₀'s_levels": {"G₀W₀_levels_[binding_eV,kinetic_eV,electrons,make-up]": [[11.6, 65.1, 2, "62% N 2p, 27% F 2p"], [14.5, 81.6, 2, "79% F 2p"], [16.3, 74.7, 2, "75% F 2p, 21% N 2p"], [18.2, 69.9, 2, "57% F 2p, 30% N 2p"], [18.9, 45.1, 2, "54% N 2p, 23% H 1s"], [27.7, 65.5, 2, "48% N 2s, 23% H 1s"], [38.3, 96.5, 2, "76% F 2s"], [394.3, 601.6, 2, "100% N 1s", "DFT's"], [673.9, 1012.9, 2, "100% F 1s", "DFT's"]], "BEB_cross_section_Å²": {"12 eV": 0.0249, "15 eV": 0.222, "20 eV": 0.789, "30 eV": 1.98, "50 eV": 3.24, "70 eV": 3.72, "100 eV": 3.88, "200 eV": 3.42, "500 eV": 2.18, "1000 eV": 1.37}, "its_peak": {"eV": 100, "Å²": 3.88}, "BEB_rate_coefficient_for_Maxwellian_electrons_m³_per_s": {"kT = 2 eV": 3.2e-17, "kT = 3 eV": 3.5e-16, "kT = 5 eV": 2.9e-15, "kT = 10 eV": 1.9e-14}, "agreement": "Its first level, at 11.56 eV, is 1% above ωB97M-V's vertical ionisation energy. Its peak is 9% above that on Hartree–Fock's levels, and its rate at kT = 3 eV is 8% above theirs."}, "in_ωB97M-V": {"dipole_moment_D": 2.27, "mean_polarisability_Å³": 2.2}, "atoms_in_ωB97X-D3(BJ)_Å": "N 0.000 0.000 0.000; H 0.832 -0.521 -0.278; H 0.311 0.962 0.138; F -0.194 -0.442 1.330", "run_times": ["ωB97X-D3(BJ) relaxations of a neutral species, with its vibrations, and its single points in four functionals and with spin–orbit coupling, and its ions at that structure, its Hartree–Fock orbitals and its dipole in small fields, in PySCF (4 atoms): 26 s on 4 vCPUs (AMD EPYC).", "ωB97X-D3(BJ) single points of a neutral and its cation, with the neutral's Hartree–Fock orbitals and G0W0 levels, in PySCF (4 atoms): 8 s on 4 vCPUs (AMD EPYC)."]}